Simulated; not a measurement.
{"formula": "Li5CrO4", "space_group": "P2/m", "property": "refractive index and optical absorption", "method": {"name": "r²SCAN+U by independent particles, moved to HSE06's gap, without excitons, local fields, phonons or spin–orbit coupling", "program": "dft", "known_error": "We have no test on magnets, and in our tests on 54 other crystals with direct gaps over 1.2 eV, it missed the refractive index measured below the gap by 3% on average."}, "notes": ["In a magnet one shift for all transitions is crude, and those within an ion's own shell, which colour many such crystals, are missing.", "The onsets share the error of HSE06's gap. In our tests on 44 magnetic insulators of 3d metals, HSE06 missed the measured gap, mostly an edge of absorption, by 0.7 eV on average, and was usually too wide.", "The remaining notes are on the crystal's structure and ground state.", "In our tests on oxides, the gap in r²SCAN with a U missed measured ones by 0.5 eV on average, and was about as often too wide as too narrow.", "r²SCAN+U can choose the wrong magnetic order, or give one to a crystal that really has none."], "structure": {"cell": {"a": 5.012, "b": 3.061, "c": 5.273, "beta": 91.38}, "sites": [["Li", "1a", 0, 0, 0], ["Li", "2m", 0.3758, 0, 0.6751], ["Li", "2n", 0.341, 0.5, 0.1511], ["Cr", "1f", 0, 0.5, 0.5], ["O", "2m", 0.2203, 0, 0.3453], ["O", "2n", 0.2442, 0.5, 0.8123]], "relaxed_in": "r²SCAN+U (U = 1 eV on Cr)", "starting_structure": "a calculated one from the Open Quantum Materials Database"}, "values": {"refractive_index_at_long_wavelengths": 1.81, "electronic_permittivity": 3.27, "refractive_index_at_589_nm": 1.84, "refractive_index_at_589_nm_by_polarisation": {"at 42° from c": 1.8, "along b": 1.85, "at 43° from a": 1.86}, "birefringence_at_long_wavelengths": 0.054, "birefringence_at_589_nm": 0.06, "abbe_number": 39, "onset_of_direct_absorption_at_1_per_μm_eV": 4.89, "onset_above_band_gap_eV": 0.01, "onset_of_direct_absorption_at_10_per_μm_eV": 5.99, "direct_absorption_at_589_nm_per_μm": 0, "efficiency_of_an_ideal_solar_cell_0.5_μm_thick_by_direct_absorption_percent": 0.0}, "ground_state": {"method": "r²SCAN+U", "program": "dft", "energy_above_hull_meV_per_atom": 46, "magnetic_order": "antiferromagnetic"}, "notes_on_the_results": {"notes": ["Every transition is moved up by 1.48 eV, which makes the least direct gap 4.88 eV, as in HSE06. That is also its band gap.", "The transition across r²SCAN+U's least direct gap is weak: its Kane energy 2|p|²/m is 0.07 eV, as a mean over polarisations. The first transition at that point whose mean Kane energy is 1 eV or more lies 2.46 eV higher.", "Some polarisation reaches 1 per μm at 4.88 eV, and at 5.28 eV all of them do, a spread of 0.40 eV. The first polarisation lies at 21° from a and the last at 19° from c, 86° apart.", "Up to 12 eV, the mean ε₂, smoothed by 0.1 eV, has peaks of 0.25 at 5.1 eV, 5.0 at 7.4 eV, 4.5 at 8.9 eV and 3.0 at 10.4 eV."]}, "run_times": {"this_property": ["HSE06 single point with band energies (20 atoms, 36 k-points, bands at 7 k-points, spin-polarised): 24 s on 16 vCPUs (AMD EPYC).", "r²SCAN+U single point with independent-particle optics (20 atoms, 240 k-points, 120-point k-mesh for the optics, 107 bands, k·p interpolation between the k-points, spin-polarised): 31 s on 16 vCPUs (AMD EPYC).", "r²SCAN+U single point with independent-particle optics (20 atoms, 240 k-points, 1 k-point for the optics, 38 empty bands, spin-polarised): 17 s on 16 vCPUs (AMD EPYC).", "Together these used 19 vCPU-minutes."]}}